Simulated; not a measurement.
{"formula": "GaP3O9", "space_group": "P2_1/c", "property": "surface energy and band edges", "of": {"face": "(0 1 0)", "termination": "O, with PO at 1.19 Å beneath it as cut"}, "method": {"name": "r²SCAN on a slab, with HSE06 for the band edges that are marked so", "program": "dft", "known_error": "In our tests on ten faces, ionisation energies were on average 0.4 eV off in HSE06 and 0.8 in r²SCAN, and up to 1.1 and 1.7 too low (MgO), and seven faces' affinities 0.3 and 0.4 eV off on average, and up to 0.9 and 1.2; the surface energy is untested."}, "notes": ["The band edges are the crystal's own, and leave out the face's states in the gap.", "The cut breaks 4.0 Ga–O (1.93 Å) bonds per nm², for the two new faces together.", "The slab is bare and stoichiometric. A learned potential (PET-OMat) chose its cut and starting positions, from which r²SCAN relaxed it, with its middle held. A reconstruction may have been missed.", "The remaining notes are on the crystal's structure and ground state.", "The gap in r²SCAN is typically 20 to 30% too narrow, by our tests."], "caution": "Some of these results are doubtful; see the notes after them.", "values": {"surface_energy_J_per_m2": 0.41, "ionisation_energy_eV": 9.79, "electron_affinity_eV": 3.56, "ionisation_energy_hse06_eV": 10.69, "electron_affinity_hse06_eV": 3.28, "gap_at_face_eV": 5.08, "filled_surface_states_above_valence_top_eV": 0.93, "empty_surface_states_below_conduction_bottom_eV": 0.21, "tensile_surface_stress_averaged_over_directions_N_per_m": 1.0, "outer_atoms_move_out_from_slab_middle_A": {"O": 0.15}}, "structure": {"cell": {"a": 6.204, "b": 15.243, "c": 8.303, "beta": 105.77}, "sites": [["Ga", "4e", 0.1179, 0.1377, 0.3779], ["P", "4e", 0.149, 0.0444, 0.7208], ["P", "4e", 0.2043, 0.1615, 0.0171], ["P", "4e", 0.413, 0.613, 0.207], ["O", "4e", 0.055, 0.0111, 0.34], ["O", "4e", 0.0635, 0.1535, 0.1356], ["O", "4e", 0.1609, 0.0748, 0.9057], ["O", "4e", 0.1745, 0.1221, 0.6188], ["O", "4e", 0.1801, 0.2385, 0.9052], ["O", "4e", 0.1967, 0.6599, 0.1425], ["O", "4e", 0.3702, 0.5142, 0.2545], ["O", "4e", 0.432, 0.1123, 0.4016], ["O", "4e", 0.4641, 0.1531, 0.1141]], "relaxed_in": "r²SCAN", "starting_structure": "a calculated one from the Materials Cloud three-dimensional crystals database, as copied in the data set Massive Atomic Diversity", "slab": {"atoms": 104, "thickness_A": 30.5, "surface_cell": {"a": 6.2, "b": 8.3, "gamma": 105.8}}}, "ground_state": {"method": "r²SCAN", "program": "dft", "energy_above_hull_meV_per_atom": 0, "magnetic_order": "none"}, "notes_on_the_results": {"notes": ["The gap is wider than any in our tests, so the band edges may be off by more than in those."]}, "run_times": {"this_property": ["The learned potential PET-OMat, first guess at the structure, which DFT may not use (52 atoms): 14 s on 4 vCPUs (AMD EPYC).", "The learned potential PET-OMat, screening and relaxations of candidate slabs, 4 runs: from 3.8 min (at most 128 atoms, 1 face) to 14 min (at most 200 atoms, 6 faces) on 16 vCPUs (Intel Xeon), summing to 31 min.", "r²SCAN relaxation in a fixed cell, 6 runs (cell with vacuum): from 24 s (52 atoms, 6 k-points, 7 steps) to 93 s (156 atoms, 4 k-points, 7 steps) on 16 vCPUs (AMD EPYC), summing to 6.2 min.", "r²SCAN single point, 11 runs: from 14 s (52 atoms, 24 k-points) to 99 s (156 atoms, 8 k-points, cell with vacuum) on 16 vCPUs (AMD EPYC), summing to 7.0 min.", "r²SCAN single point (52 atoms, 4 k-points, cell with vacuum): 26 s on 4 vCPUs (AMD EPYC).", "r²SCAN single point with band energies, 5 runs: from 9 s (52 atoms, 10 k-points, bands at 1 k-point) to 4.4 min (156 atoms, 8 k-points, bands at 17 k-points, cell with vacuum) on 16 vCPUs (AMD EPYC), summing to 9.8 min.", "HSE06 single point with band energies (52 atoms, 10 k-points, bands at 1 k-point): 28 s on 32 vCPUs (AMD EPYC).", "HSE06 single point, 3 runs (cell with vacuum): from 47 s (52 atoms, 4 k-points) to 1.8 min (104 atoms, 2 k-points) on 16 vCPUs (AMD EPYC), summing to 4.2 min.", "Together these used 16 vCPU-hours.", "These runs were for 3 cuts of its faces together."]}}